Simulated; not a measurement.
{"formula": "SrTl2Po2", "space_group": "R-3m", "property": "refractive index and optical absorption", "method": {"name": "r²SCAN+rVV10 by independent particles, moved to HSE06's gap, without excitons, local fields, phonons or spin–orbit coupling", "program": "dft", "known_error": "In our test on PbTe, whose gap spin–orbit coupling nearly closes, this method falsely made it a solar cell of 28% efficiency."}, "notes": ["If p, d or f levels of Tl and Po form a band edge, spin–orbit coupling mixes them, which can brighten a weak or forbidden transition, though not one that parity forbids.", "The onsets share the error of HSE06's gap. In our tests on 56 compounds of Tl, Pb or Bi, HSE06 without spin–orbit coupling missed the measured gap by 0.5 eV on average, and was usually too wide.", "The remaining notes are on the crystal's structure and ground state.", "Nearly all the compounds of Po from which the hull is built are copies of like elements' compounds, so a missing competing phase is likelier than usual.", "The ground state's two gaps alone don't show whether spin–orbit coupling has inverted the bands.", "Without spin–orbit coupling, the gap in r²SCAN+rVV10 of a compound of Pb, Bi or Po can be far wider than the real one, as it is in PbTe and Bi₂Te₃.", "With spin–orbit coupling a gap in r²SCAN+rVV10 is usually too narrow, unless the bands are inverted, so it needn't be nearer the real one than the gap without."], "caution": "Some of these results are doubtful; see the notes after them.", "values": {"refractive_index_at_long_wavelengths": 3.24, "electronic_permittivity": 10.5, "refractive_index_at_589_nm": 4.2, "refractive_index_at_589_nm_by_polarisation": {"across c": 4.33, "along c": 3.94}, "birefringence_at_long_wavelengths": 0.176, "birefringence_at_589_nm": 0.395, "abbe_number": null, "onset_of_direct_absorption_at_1_per_μm_eV": 1.99, "onset_above_band_gap_eV": 0.66, "onset_of_direct_absorption_at_10_per_μm_eV": 2.34, "direct_absorption_at_589_nm_per_μm": 3.4, "efficiency_of_an_ideal_solar_cell_0.5_μm_thick_by_direct_absorption_percent": 14.2}, "structure": {"cell": {"a": 4.832, "c": 28.005}, "sites": [["Sr", "3a", 0, 0, 0], ["Tl", "6c", 0, 0, 0.201], ["Po", "6c", 0, 0, 0.4037]], "relaxed_in": "r²SCAN+rVV10", "starting_structure": "a guess, made by putting other elements into another crystal's structure, with its cell estimated from like compounds, by learned potentials and a fit to DFT's volumes"}, "ground_state": {"method": "r²SCAN+rVV10", "program": "dft", "energy_above_hull_meV_per_atom": 20, "magnetic_order": "none"}, "notes_on_the_results": {"notes": ["Spin–orbit coupling takes much of HSE06's least direct gap, so this spectrum, which lacks it, may be far from the real one.", "Every transition is moved up by 0.15 eV, which makes the least direct gap 1.75 eV, as in HSE06. The band gap in HSE06 is 1.33 eV, and without phonons nothing is absorbed between the two.", "The transition across r²SCAN+rVV10's least direct gap, at Γ, is weak: its Kane energy 2|p|²/m is 0.20 eV, as a mean over polarisations (0.00 across c and 0.61 along c). The first transition at that point whose mean Kane energy is 1 eV or more lies 0.58 eV higher.", "Up to 9 eV, the mean ε₂, smoothed by 0.1 eV, has peaks of 29 at 3.3 eV and 3.2 at 7.2 eV.", "Light of 589 nm lies above the direct gap, so the index there is the real part of a complex one, which we haven't tested and which can change fast with the wavelength. The mean index rises by 0.8694 from 656 to 486 nm, for an Abbe number of 3.7, which doesn't count, since the crystal absorbs at or near those wavelengths.", "Sunlight (AM1.5G) offers 35.3 mA/cm² above the band gap of 1.33 eV, of which a film 500 nm thick on a mirror, with no reflection at its front, absorbs 15.3 by direct transitions. With only the radiative loss of a perfect absorber with that gap, a film's efficiency would be 14.2%. With so indirect a gap a real film also absorbs with a phonon's help, as silicon does, and could be far more efficient.", "Spin–orbit coupling, which is left out, narrows the least direct gap by 0.93 eV, and may move the onsets by as much. The absorption at 589 nm could then be much stronger. A solar cell's efficiency could be far from this one.", "Spin–orbit coupling may invert these bands, which would make this spectrum's edge false."]}, "run_times": {"this_property": ["HSE06 single point with band energies (5 atoms, 100 k-points, bands at 5 k-points): 36 s on 16 vCPUs (Intel Xeon).", "r²SCAN+rVV10 single point with independent-particle optics, 2 runs (5 atoms, 100 k-points): 18 s (1 k-point for the optics, 17 empty bands) and 8.4 min (38 empty bands, k·p interpolation between the k-points) on 4 vCPUs (Intel Xeon).", "Together these used 45 vCPU-minutes."]}}